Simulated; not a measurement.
{"formula": "SrBe3O4", "space_group": "P-62c", "property": "point defect", "of": {"defect": "Cl on O's site", "site": ["O", "2d", "2/3", "1/3", 0.25]}, "method": {"name": "DD-RSH-CAM supercell at one k-point, with the atoms held where r²SCAN left them after a search in PBEsol, and corrected for its size", "program": "VASP 6.6.1, with our DFT code for the band gap and the permittivities, and pydefect 0.10.1 for the correction", "known_error": "Seventeen donors' levels were 0.19 eV from measured ones on average, but the six deeper than 0.1 eV were 0.4 off and the worst 1.7."}, "notes": ["Charges from +1 to −1 were calculated, in a supercell of 112 atoms whose images lie 10.0 Å apart. There, at one mean-value k-point, away from Γ, VASP relaxed nine defect structures with PBEsol, and then, with r²SCAN, the best at each charge that the defect held. A relaxation stops, often at its first step in the second functional, once it is predicted to gain under 4 meV more in the first or 8 meV in the second, and that gain is counted. One that runs out of steps may have up to 50 meV left. The size correction (after Kumagai and Oba) uses a static permittivity of 8.0 to 8.8 by axis. Of two sites it is on the one that is lowest at a charge of +1, by 1.31 eV in PBEsol. Its other charges were started only there, and on another site its levels may differ.", "Only the nearest neighbours are listed, so longer bonds may be left out.", "In our tests on nine oxides of Zn, Cd or main-group metals, DD-RSH-CAM's gap was always wider than the measured one, by 0.7 eV on average. So this gap may be too wide, and levels may lie nearer one edge or both than is given.", "The remaining notes are on the crystal's structure and ground state.", "The gap in r²SCAN is typically 20 to 30% too narrow, by our tests."], "caution": "Some of these results are doubtful; see the notes after them.", "values": {"host_band_gap_eV": 7.71, "stable_charges": null, "transition_levels": [{"charges": "+1/-1", "above_valence_band_eV": null, "below_conduction_band_eV": null}]}, "structure": {"cell": {"a": 4.587, "c": 8.917}, "sites": [["Sr", "2c", "1/3", "2/3", 0.25], ["Be", "2a", 0, 0, 0], ["Be", "4f", "1/3", "2/3", 0.5711], ["O", "2d", "2/3", "1/3", 0.25], ["O", "6g", 0.3344, 0, 0]], "relaxed_in": "r²SCAN", "starting_structure": "a measured one from the Crystallography Open Database"}, "ground_state": {"method": "r²SCAN", "program": "our DFT code", "energy_above_hull_meV_per_atom": 0, "magnetic_order": "none"}, "notes_on_the_results": {"notes": ["VASP then ran DD-RSH-CAM on two of the defect's structures and on the perfect cell, with the atoms held. Those are the states that were stable in r²SCAN or might become so, and the hybrid hasn't tested any other charge. The valence-band top is the perfect cell's highest level, moved by r²SCAN's step from its k-point to the true top, and the gap of 7.7 eV is DD-RSH-CAM's by our DFT code. DD-RSH-CAM's share of exact exchange falls from 100% at short range to 34% at long range, which is the inverse of the crystal's electronic permittivity, and is half way between at 0.3 Å.", "As the Fermi level rises through the gap, the defect's charge seems to go from +1 to −1. (+1/−1) isn't settled: at a charge of 0, the search for a trapped electron found only one that has at most a quarter of its orbital on any one atom, and whose depth this method can't give. Such a carrier can still be a small polaron that one atom shares with its neighbours. By r²SCAN or r²SCAN+rVV10, with the self-interaction taken out, most that we examined had over two thirds of their orbital on seven atoms. Whatever that state's energy, the charges +1 and −1 cross 6.92 eV above the valence-band top and 0.79 eV below the conduction-band bottom, so the donor level is at least that deep. The charge of −1 may not be stable at all, since the state at a charge of 0 may lie lower.", "Counting from the valence-band top, the study from r²SCAN's energies, in HSE06's gap of 5.7 eV, has (+1/−1) unsettled at 5.47 eV. Not all of that study's levels are settled.", "At a charge of +1, it has 2 Be at 2.05 Å and 3 Sr at 2.87 to 2.94 Å, where O had 2 Be at 1.59 Å and 3 Sr at 2.65 Å. At a charge of −1, it has 2 Be at 2.08 Å and 2 Sr at 2.74 to 2.80 Å, where O had 2 Be at 1.59 Å and 2 Sr at 2.65 Å, and lies 0.7 Å off the site."]}, "run_times": {"this_property": ["Our DFT code, r²SCAN DFPT permittivity and Born charges with their ground state (16 atoms, 75 k-points, further k-points of its own for the field's response): 9 s on 4 vCPUs (AMD EPYC 9R45).", "Our DFT code, RPA@r²SCAN dielectric matrix at one q-point with its ground state (16 atoms, 4 k-points, 678 empty bands, 150 eV screening cutoff): 9 s on 16 vCPUs (Intel Xeon).", "Our DFT code, DD-RSH-CAM single point (16 atoms, 48 k-points): 16 s on 16 vCPUs (Intel Xeon).", "Our DFT code, DD-RSH-CAM's screened stand-in single point with band energies (16 atoms, 48 k-points, bands at 1 k-point): 26 s on 16 vCPUs (Intel Xeon).", "Our DFT code, r²SCAN single point (16 atoms, 75 k-points): 10 s on 4 vCPUs (AMD EPYC).", "Our DFT code, HSE06 single point with band energies (16 atoms, 48 k-points, bands at 1 k-point): 12 s on 16 vCPUs (AMD EPYC).", "Our DFT code, r²SCAN single point with band energies (16 atoms, 196 k-points, bands at 4 k-points): 14 s on 4 vCPUs (Intel Xeon).", "Our DFT code, r²SCAN DFPT Γ-point phonons, permittivity and Born charges with their ground state (16 atoms, 75 k-points, further k-points of its own for the field's response): 21 s on 16 vCPUs (AMD EPYC).", "pydefect, finite-size charge corrections, 15 runs: 2 to 6 s each on 4 vCPUs, summing to 49 s.", "Its runs, timed or not, include those on the perfect crystal, and the semilocal search for the defect's structures."]}}